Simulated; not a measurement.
{"step": "(CH3)3CNH2* → CH3C(CH2)(CH3)NH2* + H*", "covered_by": "dmpd*, 2 in the cell, or 1.3 a nm²", "abbreviations": {"dmpd": "2,4-dimethylpentadienyl, C7H11"}, "face": "Ru(0001)", "about": "Part of a network of reactions for the thermal atomic layer deposition of Ru on itself. The slab was cut from the crystal at rev-vdW-DF2's lattice (a = 2.711, c = 4.276 Å), and is 6.4 Å thick, with its lowest 50% of atoms held. In rev-vdW-DF2's tests of this slab with Cl, CO and an adatom, a finer k-mesh than the energies' moved an energy of adsorption by up to 0.01 eV (0.5%), a wider cell (where the site was the same) by 0.01 eV (0.6%), and more held layers by 0.07 eV (3.3%), where the percentages are of those energies' mean size.", "method": "Plane-wave PAW DFT in our DFT code. rev-vdW-DF2 made the structures and vibrations, from starts that learned potentials proposed, and r²SCAN+rVV10, optB88-vdW and RPBE are single points on those structures. optB88-vdW is close kin to rev-vdW-DF2, so their agreement shows little. RPBE has no dispersion, so it binds large fragments too weakly, to the slab and to each other. A star marks what is adsorbed. Energies are electronic, with no zero-point energy unless they say so. PET-MAD ran with D3 dispersion. The slab is Ru100, with its lowest 50 atoms held, in a cell of 1.59 nm² by 25 Å, with a dipole correction. Its k-mesh is 2×2 shifted for structures and 3×3 shifted for energies, which are extrapolated from a Gaussian smearing of 0.2 eV. Each energy had a search for lower electronic states. rev-vdW-DF2's also tested for a magnet, and the other methods have spin only where it found one. In a bond or a structure the slab's atoms are marked (s) and the layer's (l), and z is from the slab's highest atom under the layer alone. Atoms count as bonded within 1.22 times the sum of their covalent radii plus 0.1 Å, and hollows of different stacking aren't told apart. Wavenumbers are with the slab held still, so by the reduced mass the stretch of a bond to one of its atoms is too low, by up to about half where that atom is much the lighter. The layer is held still too, so the stretch of a heavy atom's bond to one of its light atoms can be several times too low. The layer's copies are spectators, and whatever the equation names is added to them. Every structure has that same count, which stay whole on the slab but are arranged anew, and its energy is taken against the layer alone, as its own search arranged it, which needn't be the lowest way. What is added can squeeze the spectators into the rest of a small cell, which can cost more than on a wide face at this coverage. Only a metal atom that is added, bare or in a complex, may bond to spectators, and not if one of its ligands is their like. Any other bond to one counts as another species, and so as another step. Whether such a layer would form, or last at a process's temperature, isn't tested here. Each reactant and product is at its lowest found, in a cell of its own with the whole layer.", "the_layer_alone_in_rev-vdW-DF2": {"copies_by_their_bonds": {"C to 1 Ru (×3); C to 3 Ru (×2); H to 1 Ru": 2}}, "search": "The learned potential PET-MAD began 18 scans and 40 guesses with the bonds half made, tried tops in 64 further arrangements of the spectators, and refined the lowest. DFT tried 3 of its lowest paths, and a lower one may exist. Moves between sites, of the spectators too, are taken to be faster than the step.", "known_errors": ["Against 15 barriers of small molecules on Ru, Rh, Ir and NiAl, derived from measurements (three are those of functionals that match molecular beams, one of them RPBE), the mean absolute error was 0.41 eV (46% of the mean size) in rev-vdW-DF2, 0.50 (55%) in r²SCAN+rVV10, 0.35 (39%) in optB88-vdW and 0.16 (18%) in RPBE. On average rev-vdW-DF2 put the 7 from the gas 0.56 eV (77%) too low, the 5 splittings on the surface 0.29 eV (31%) too low and the 3 recombinations 0.28 eV (22%) too high. In rev-vdW-DF2, 29 differences between them of over 0.2 eV (0.87 on average) were 58% off, and 86% had the right sign. So rev-vdW-DF2 missed our pass mark (0.2 eV and 25%, with differences under 50% off and 85% right in sign). RPBE met it. Trends between faces are barely tested. No measured case had a halogen, a precursor or a large ligand, or was on Mo or a silicide.", "That check is of clean faces. Among spectators only two values were checked, water's binding among O on Ru and CO's barrier to burning among O on Rh (with 0.44 of a layer, against the measured 0.5), and the mean absolute error was 0.18 eV (20% of the mean size) in rev-vdW-DF2, 0.33 (37%) in r²SCAN+rVV10, 0.18 (21%) in optB88-vdW and 0.27 (30%) in RPBE. These are too few for a pass.", "A lower arrangement may exist. A fragment that is no step's reactant has seldom had such a start.", "Of 161 random states and tops on covered faces, a search twice as long from another seed found one lower by over 0.1 eV for 29 (18%), by 1.12 eV at most, and only a higher one for 25. It found one for 1 of the 2 that had none.", "In 14 random cases with no spin in the narrower cells, VASP's r²SCAN+rVV10 gave the saddles' heights over their two ends within 0.008 eV of this program's on average (1.0% of their mean size), and 0.04 eV at worst."], "outcome": "The top is a saddle that was converged on DFT's forces, with a negative curvature along its mode. DFT relaxations from its two sides gave the structures before and after it. Those could stop at 0.05 eV/Å, so either may be a shelf and no true minimum.", "top_above_the_reactants_eV": {"covered": {"rev-vdW-DF2": 0.66, "r²SCAN+rVV10": 0.61, "optB88-vdW": 0.82, "RPBE": 0.96, "range": "0.35 eV, 46% of their mean size (0.21 eV without RPBE)"}, "clean": {"rev-vdW-DF2": 0.57, "r²SCAN+rVV10": 0.56, "optB88-vdW": 0.69, "RPBE": 0.85}}, "top_above_the_free_molecule_eV": {"covered": {"rev-vdW-DF2": -0.57, "r²SCAN+rVV10": -0.77, "optB88-vdW": -0.53, "RPBE": 0.92, "range": "1.69 eV, 242% of their mean size (0.24 eV without RPBE)", "signs": "differ, but only by RPBE's"}, "clean": {"rev-vdW-DF2": -0.86, "r²SCAN+rVV10": -1.09, "optB88-vdW": -0.79, "RPBE": 0.54}}, "rise_of_the_top_from_the_clean_face_eV": {"rev-vdW-DF2": 0.29, "r²SCAN+rVV10": 0.32, "optB88-vdW": 0.26, "RPBE": 0.37, "range": "0.11 eV, 35% of their mean size (0.06 eV without RPBE)", "signs": "agree"}, "rates": {"about": "By transition-state theory, at kT/h over the highest in free energy of the top and the two sides, with no tunnelling, diffusion or count of equivalent paths. Where two fragments meet, a constant is per site, and is to be multiplied by both coverages. The adsorbate's atoms vibrate harmonically on a rigid slab, with imaginary modes and those under 50 cm⁻¹ raised to that, which understates the entropy of what is loosely bound. They leave out the layer's own vibrations and the entropy of its arrangements. The products apart have no energy here, so no rise to them is counted.", "°C": [200, 300, 400], "forward": {"rev-vdW-DF2_zero_point_change_to_the_top_eV": -0.16, "rev-vdW-DF2_prefactor_over_the_top_at_300_°C_per_s": "1.2e+12", "log10_rate_constant_per_s": {"rev-vdW-DF2": [6.7, 7.7, 8.4], "r²SCAN+rVV10": [7.2, 8.1, 8.7], "optB88-vdW": [5.0, 6.3, 7.2], "RPBE": [3.5, 5.0, 6.1], "range": [3.7, 3.1, 2.6], "range_without_RPBE": [2.2, 1.8, 1.5]}}, "from_the_gas": {"about": "Of an ideal gas that is trapped at every collision, and then either leaves or takes this step, on 15 sites a nm². It assumes a free way to where the path begins, which may be a ready hole in the layer, so the real chance may be orders of magnitude lower.", "collisions_per_site_and_s_at_10_Pa": [9400.0, 8600.0, 7900.0], "log10_chance_per_collision_if_the_way_in_is_free": {"rev-vdW-DF2": [0.0, 0.0, -0.2], "r²SCAN+rVV10": [0.0, 0.0, 0.0], "optB88-vdW": [0.0, -0.1, -0.4], "RPBE": [-13.7, -12.1, -10.9], "range": [13.7, 12.1, 10.9], "range_without_RPBE": [0.0, 0.1, 0.4]}}}, "in_rev-vdW-DF2": {"apart": {"(CH3)3CNH2*": "N to 1 Ru", "H*": "H to 3 Ru"}, "along_the_path": {"before": {"eV_against_the_top_on_the_structures_mesh": -0.6, "parting_C6–H7_Å": 1.11, "bonded": "N to 1 Ru"}, "top": {"eV_against_the_top_on_the_structures_mesh": 0.0, "parting_C6–H7_Å": 1.53, "bonded": "C to 1 Ru; H to 1 Ru; N to 1 Ru"}, "after": {"eV_against_the_top_on_the_structures_mesh": -0.76, "parting_C6–H7_Å": 2.84, "bonded": "C to 2 Ru; H to 3 Ru; H to 1 Ru; N to 1 Ru"}}, "at_the_top": {"bonds_to_the_slab_Å": {"C6–Ru(s)": [2.31], "H7–Ru(s)": [1.69], "N14–Ru(s)": [2.21]}, "own_bonds_Å": {"C1–C5": 1.53, "C5–C6": 1.53, "C5–C10": 1.54, "C5–N14": 1.5}, "bader_charge_e": -0.11, "bader_charges_e": {"C1": 0.0, "C5": 0.33, "C6": -0.16, "C10": 0.01, "N14": -0.96}, "work_function_eV": {"the_layer_alone": 3.85, "with_it": 3.37}, "wavenumbers_cm-1": "987i 66 90 95 130 196 211 238 284 347 351 400 414 502 558 568 733 753 884 898 923 969 999 1039 1070 1091 1160 1211 1294 1344 1361 1382 1403 1422 1440 1446 1553 1743 2836 2901 2926 2952 2973 2990 3005 3010 3264 3360", "to_the_nearest_spectators_Å": ["H16–H(l) 2.41", "H9–H(l) 2.61"], "structure_Å": "C1 0.00 0.00 3.20; H2 0.91 -0.21 3.79; H3 0.08 -0.57 2.26; H4 -0.87 -0.39 3.76; C5 -0.16 1.50 2.95; C6 -1.48 1.83 2.24; H7 -1.55 0.69 1.21; H8 -2.33 1.41 2.79; H9 -1.62 2.92 2.20; C10 -0.12 2.25 4.30; H11 -0.22 3.33 4.14; H12 0.82 2.05 4.83; H13 -0.96 1.92 4.94; N14 0.99 1.97 2.12; H15 1.08 3.00 2.21; H16 1.87 1.58 2.48; Ru(s) -1.65 1.80 -0.06; Ru(s) 1.08 1.80 -0.09; H(l) 4.11 0.78 2.85; H(l) -3.68 4.51 2.10"}}, "notes": ["Some of the clean face's values are from a cell of another width."], "doubts": ["The barrier to getting through the layer from the gas has no estimate here, and may be what limits this step."], "run_times": ["a search for a fragment's layers with the learned potential PET-MAD (244 atoms): 5,777 s on 16 vCPUs (AMD EPYC).", "anneals by molecular dynamics, and relaxations with a learned potential, and not DFT (136 atoms): 109 s on one shared H100.", "relaxations with a learned potential, and not DFT (136 atoms): 1 s on one shared H100.", "rev-vdW-DF2 relaxation of a slab in our DFT code, 4 runs (136 atoms): 282 to 364 s each on 16 vCPUs (AMD EPYC).", "rev-vdW-DF2 single point on a slab in our DFT code, with a search for lower electronic states, 4 runs (136 to 152 atoms): 92 to 1,234 s each on 16 vCPUs (AMD EPYC).", "a search for a fragment's poses with the learned potential PET-MAD (116 atoms): 797 s on 16 vCPUs (AMD EPYC).", "a search for a step's saddles with the learned potential PET-MAD, 2 runs (116 to 152 atoms): 795 to 1,781 s each on 16 vCPUs (Intel Xeon).", "a search for a fragment's poses among spectators with the learned potential PET-MAD (152 atoms): 572 s on 16 vCPUs (Intel Xeon).", "rev-vdW-DF2 search for a saddle and its ends in our DFT code, with the learned potential PET-MAD choosing the steps (152 atoms): 3,698 s on 16 vCPUs (Intel Xeon).", "r²SCAN+rVV10 single point on a slab in our DFT code, with a search for lower electronic states, 2 runs (136 to 152 atoms): 454 to 489 s each on 16 vCPUs (AMD EPYC, Intel Xeon).", "optB88-vdW single point on a slab in our DFT code, with a search for lower electronic states, 2 runs (136 to 152 atoms): 145 to 147 s each on 16 vCPUs (AMD EPYC, Intel Xeon).", "RPBE single point on a slab in our DFT code, with a search for lower electronic states, 2 runs (136 to 152 atoms): 104 to 117 s each on 16 vCPUs (AMD EPYC).", "rev-vdW-DF2 force constants of an adsorbate by finite differences in our DFT code, 3 runs (152 atoms): 1,660 to 2,783 s each on 16 vCPUs (Intel Xeon)."]}